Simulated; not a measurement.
{"formula": "Pd6Au5Ga", "space_group": "Immm", "property": "Bader charges", "method": {"name": "r²SCAN, with Bader's analysis of the density", "program": "our DFT code", "known_error": "In our tests on over 100 crystals, our DFT code's and VASP's mean charges of an element differed by 0.01 e in the median, and by about 0.3 e at most, in perchlorates, where our DFT code's match a calculation with all the electrons."}, "notes": ["A Bader charge is not an oxidation state: in a salt it's usually smaller, and in an alloy it also counts how the atoms share the space.", "Our own script averages the atoms' charges, and gives any maximum of the density on a bond between two like atoms of a non-metal or metalloid to those atoms.", "Electrons between the atoms, as in an electride, count as an atom's unless the density has a maximum there.", "The values leave out spin–orbit coupling."], "structure": {"cell": {"a": 4.357, "b": 6.835, "c": 12.87}, "sites": [["Pd", "4g", 0, 0.2823, 0], ["Pd", "8l", 0, 0.2315, 0.3428], ["Au", "2b", 0, 0.5, 0.5], ["Au", "4i", 0, 0, 0.1596], ["Au", "4j", 0.5, 0, 0.3172], ["Ga", "2c", 0.5, 0.5, 0]], "relaxed_in": "r²SCAN", "starting_structure": "a calculated one from the Alexandria database"}, "values": {"mean_charges_e": {"Pd": -0.02, "Au": -0.13, "Ga": 0.74}, "mean_basin_volumes_Å3": {"Pd": 15.3, "Au": 17.6, "Ga": 11.4}}, "ground_state": {"method": "r²SCAN", "program": "our DFT code", "energy_above_hull_meV_per_atom": 0, "magnetic_order": "none"}, "run_times": {"this_property": ["Our DFT code, r²SCAN single point with Bader charges (12 atoms, 480 k-points): 15 s on 16 vCPUs (AMD EPYC)."]}}